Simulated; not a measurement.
{"formula": "BaNiO3", "space_group": "P6_3/mmc", "property": "point defect", "of": {"defect": "O vacancy"}, "method": {"name": "r²SCAN supercell at one k-point, searched from several starting structures in PBEsol, corrected for its size, and set against HSE06's band edges", "program": "VASP 6.6.1, with our DFT code for the band edges and the permittivity, and pydefect 0.10.1 for the correction", "known_error": "Seven anion vacancies' levels were 0.6 eV from measured ones on average; formation energies were 0.5 eV off for Schottky and Frenkel pairs, nearly all in halides, and a like calculation of neutral oxygen vacancies was 0.8 eV off."}, "notes": ["Charges from +2 to −2 were calculated, in a supercell of 60 atoms whose images lie 9.6 Å apart. There, at one mean-value k-point, away from Γ, VASP relaxed nine defect structures with PBEsol, and then, with r²SCAN, the best at each charge that the defect held. A relaxation stops, often at its first step in the second functional, once it is predicted to gain under 4 meV more in the first or 8 meV in the second, and that gain is counted. One that runs out of steps may have up to 50 meV left. The size correction (after Kumagai and Oba) uses a static permittivity of 12 to 103 by axis.", "The remaining notes are on the crystal's structure and ground state.", "The gap in r²SCAN is typically 20 to 30% too narrow, by our tests."], "values": {"host_band_gap_eV": 3.25, "stable_charges": [2, 1, 0, -1], "transition_levels": [{"charges": "+2/+1", "above_valence_band_eV": 1.12, "below_conduction_band_eV": 2.13}, {"charges": "+1/0", "above_valence_band_eV": 1.79, "below_conduction_band_eV": 1.46}, {"charges": "0/-1", "above_valence_band_eV": 2.46, "below_conduction_band_eV": 0.79}], "formation_energy_with_fermi_level_at_valence_band_top_eV": {"+2": -2.34, "+1": -1.21, "0": 0.58, "-1": 3.04}, "formation_energy_with_fermi_level_in_mid_gap_eV": 0.41, "growth_for_these_energies": {"favours_the_defect": "most", "chemical_potentials_from_elements_at_0_K_eV": {"O": -1.54}, "in_equilibrium_with": ["solid BaNiO₂ from the Materials Project"]}, "opposite_growth": {"chemical_potentials_from_elements_at_0_K_eV": {"O": -1.1}, "in_equilibrium_with": ["O₂ gas at 1000 K and 1 bar"], "adds_to_formation_energy_eV": 0.44}, "unpaired_electrons": {"+2": 0, "+1": 1, "0": 0, "-1": 1}, "capture_of_a_carrier": {"charge_before": 0, "captures": "hole", "zero_phonon_line_eV": 1.79, "relaxation_energy_eV": 0.61, "mean_phonon_energy_meV": 51, "huang_rhys_factor": 11.8, "classical_barrier_to_nonradiative_capture_eV": 0.58, "emission_peak_if_radiative_eV": 1.18, "emission_width_at_300_K_eV": 0.48}}, "structure": {"cell": {"a": 5.65, "c": 4.779}, "sites": [["Ba", "2c", "1/3", "2/3", 0.25], ["Ni", "2a", 0, 0, 0], ["O", "6h", 0.8533, 0.7066, 0.25]], "relaxed_in": "r²SCAN", "starting_structure": "a measured one from the Crystallography Open Database"}, "ground_state": {"method": "r²SCAN", "program": "our DFT code", "energy_above_hull_meV_per_atom": 0, "magnetic_order": "none"}, "notes_on_the_results": {"notes": ["Aligned by the mean electrostatic potential, HSE06's valence-band top lies 1.19 eV below r²SCAN's, and its conduction-band bottom 0.45 eV above r²SCAN's, whose gap is 1.61 eV with the supercell's settings. Unless it is said below, a deep level stays put while those edges move, so its depth changes by that edge's shift.", "At a charge of +2, its 2 nearest Ni (at first 1.87 Å away) move about 0.1 Å outwards. At a charge of +1, with one unpaired electron and 73% of the atoms' spin on two Ni and one O, its 2 nearest Ni (at first 1.87 Å away) move about 0.05 Å outwards. At a charge of 0, its 2 nearest Ni (at first 1.87 Å away) move about 0.05 Å outwards. At a charge of −1, with one unpaired electron and 75% of the atoms' spin on two Ni, its 2 nearest Ni (at first 1.87 Å away) move about 0.05 Å inwards.", "At a charge of 0 the defect can capture a hole from the valence-band top, which frees 1.79 eV. The atoms then move, by 1.8 amu^½ Å in mass-weighted distance, and give 0.61 eV to phonons, so the emission peaks at 1.18 eV. Of that relaxation, 0.31 eV is the correction for the cell's size, mostly for the ions' polarisation beyond it. The motion and its forces are only those within the cell. By the forces that set off that motion, the phonons' mean energy is 51 meV, and so the Huang–Rhys factor is 12. That makes the band 0.42 eV wide at half its height in the cold, and 0.48 eV at 300 K. The two states' parabolas cross 0.58 eV up, which is the classical barrier to capture without light. Any error in HSE06's gap passes into these energies. Stiff modes rule the phonons' mean energy, so the Huang–Rhys factor is a lower bound. In our tests in GaN, this method's emission peaks were 0.15 to 0.9 eV too low.", "O₂ is taken as no richer than at 1000 K and 1 bar, and all else is at 0 K. With the Fermi level less than 1.21 eV above the valence-band top, or less than 0.21 eV below the conduction-band bottom, its energy is below zero, so it would form until it had pushed the Fermi level back.", "The level (+2/+1) lies inside r²SCAN's own valence band, and would leave the gap if it moved with that edge to HSE06's. By this method, the last electron at a charge of −1 is bound hardly more deeply, if at all, than one that traps itself in the perfect crystal, which gains 0.64 eV with its self-interaction avoided. So it may belong or pass to the host, and that charge may not be stable. The host's Ni may turn high-spin beside a defect, which wasn't sought, so lower states may have been missed. In such a compound of Ni, HSE06's gap may be too wide as well as too narrow, and the levels' depths err with it. The edges' error also passes into the formation energies of charged states, and of those with a shallow or localised carrier."]}, "run_times": {"this_property": ["Our DFT code, r²SCAN single point (10 atoms, 80 k-points): 6 s on 4 vCPUs (AMD EPYC).", "Our DFT code, HSE06 single point with band energies (10 atoms, 80 k-points, bands at 2 k-points): 32 s on 16 vCPUs (AMD EPYC).", "Our DFT code, r²SCAN single point with band energies (10 atoms, 150 k-points, bands at 4 k-points): 6 s on 4 vCPUs (AMD EPYC).", "Our DFT code, r²SCAN DFPT Γ-point phonons, permittivity and Born charges with their ground state (10 atoms, 150 k-points, further k-points of its own for the field's response): 18 s on 16 vCPUs (AMD EPYC).", "Our DFT code, r²SCAN DFPT Γ-point phonons with their ground state (10 atoms, 576 k-points): 37 s on 16 vCPUs (AMD EPYC).", "pydefect, finite-size charge corrections, 12 runs: 2 to 4 s each on 4 vCPUs, summing to 32 s.", "Its runs, timed or not, include those on the perfect crystal, and any on an element, but not those behind its hull of competing phases."]}}